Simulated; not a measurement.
{"formula": "Hf5RhSb2", "space_group": "I4/mcm", "property": "electric field gradients and quadrupole couplings", "method": {"name": "r²SCAN", "program": "dft", "known_error": "In our tests on 74 crystals, none a known magnet or with a U, 83 quadrupole couplings lay typically 10% from the measured ones, but small ones can be far off, and in four salts with nearly degenerate d orbitals Fe's Mössbauer splittings were mostly 1.6 to 3 times too large."}, "notes": ["The gradients are for atoms at rest. Vzz is the tensor's principal value of largest size. A coupling is the size of eQVzz/h, for the isotope's tabulated quadrupole moment Q (Stone, IAEA, INDC(NDS)-0833, 2021). A site's number counts its element's sites in the structure's order.", "Spin–orbit coupling is left out, which can move the gradients at and beside Hf and Sb. In our tests it moved some heavy elements' by next to nothing, and Bi's in Bi₂Se₃ by over half.", "The gradients are those of the magnetic state, whose order, uneven filling of the orbitals or slight distortion can give a site a gradient or an asymmetry that the structure's symmetry forbids. Where it makes a site's atoms differ, the largest is given. An NQR line leaves out the hyperfine field of that order, which would split it."], "caution": "Some of these results are doubtful; see the notes after them.", "structure": {"cell": {"a": 10.934, "c": 5.564}, "sites": [["Hf", "4b", 0, 0.5, 0.25], ["Hf", "16k", 0.0733, 0.2091, 0], ["Rh", "4a", 0, 0, 0.25], ["Sb", "8h", 0.164, 0.664, 0]], "relaxed_in": "r²SCAN", "starting_structure": "a calculated one, made by putting other elements into a structure from the Materials Project or the Crystallography Open Database and relaxing it with the learned potential PET-OMat"}, "values": {"sites": {"Hf1": {"Vzz_1e21_V_per_m2": 0.35, "asymmetry": 0.0, "isotope": "177Hf", "quadrupole_coupling_size_MHz": 28.5, "highest_NQR_line_MHz": 6.1}, "Hf2": {"Vzz_1e21_V_per_m2": 13.5, "asymmetry": 0.98, "isotope": "177Hf", "quadrupole_coupling_size_MHz": 1101, "highest_NQR_line_MHz": 211}, "Rh": {"Vzz_1e21_V_per_m2": -1.22, "asymmetry": 0.0}, "Sb": {"Vzz_1e21_V_per_m2": 15.1, "asymmetry": 0.62, "Vzz_axis": "along c", "isotope": "121Sb", "quadrupole_coupling_size_MHz": 198, "highest_NQR_line_MHz": 55.7}}}, "ground_state": {"method": "r²SCAN", "program": "dft", "energy_above_hull_meV_per_atom": 58, "magnetic_order": "ferromagnetic", "kind_of_order_is_decided_in_this_method": false}, "notes_on_the_results": {"notes": ["By Löwdin's projections, Sb's p orbital along the axis of Vzz holds 1.18 electrons, and the two across it 1.25 each on average. These counts move charge from anions to cations, so they compare only between sites with like neighbours, and to about 0.03 electron. In our tests an imbalance of under 0.2 electron followed the gradient poorly.", "At Hf1, Hf2 and Rh, a coarser mesh of k-points may change the gradient by up to a quarter, or by 0.04 × 10²¹ V/m² where it is small.", "Where the asymmetry is near 1, Vzz's sign and axis say little.", "The remaining notes are on the crystal's structure and ground state.", "The magnetic order is undecided, since the lowest states are too close to rank with confidence. DFT often gives a metal weak moments that the real one lacks, so this one's may not be real."]}, "run_times": {"this_property": ["r²SCAN single point with electric field gradients, 2 runs (16 atoms, spin-polarised): 1.7 min (320 k-points) and 3.7 min (648 k-points) on 16 vCPUs (Intel Xeon).", "r²SCAN single point (16 atoms, 320 k-points, spin-polarised): 2.4 min on 16 vCPUs (Intel Xeon).", "Together these used 2.1 vCPU-hours."]}}